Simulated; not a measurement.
{"material": "amorphous SiO₂/largely crystalline HfO₂ with an oxide layer of Ca, at 3.6×10¹⁴ cations/cm²", "family": "thinner and thicker dipole layers between amorphous silica and largely crystalline hafnia", "design": {"dopant": "Ca", "codopant": null, "share": 50, "cations": 4}, "added_cations_1e14_per_cm2": {"Ca": 3.63}, "method": "Learned potentials made this structure. NEP89 quenched the two films, and PET-MAD relaxed them, and then, with every mass set to 25 u, melted the middle of the stack at 5000 K, held it at 3200 K for 4.5 ps, cooled it to 1400 K in 9 ps and then to 100 K, and relaxed it. r²SCAN at 500 eV (PAW, Γ point, dipole correction) then relaxed it for up to 12 steps, towards 0.12 eV/Å. Atoms tagged 0 stayed where the potentials put them, and those tagged 2 moved as one body. The undoped stacks' and crystalline oxides' values were calculated beforehand in the DFT code, with the same PAW files. A threshold shift is the vacuum step of a blank, which is the same stack with a layer of HfO₂, less this stack's. The blank's layer has as many cations as this one. What HSE06 adds to the blank is taken from a blank with eight. No cell was tested for whether bonds still join the silica to the hafnia.", "check_against_measurements": "At this dose the method failed its check. With La, Al and Y, mean shifts from the blank were 0.165 V off, where predicting no shift gives 0.166, though the three came out in the measured order. From the stack with no layer, which wasn't the check's zero, they were 0.05 V off. The measured values were interpolated or scaled from other doses, and the other elements and quantities are unchecked at this one. No measured shift was compared for Ca.", "limits": "There is no silicon channel, gate metal or fixed charge, and the layer was put at the interface by hand. The potentials have no explicit long-range electrostatics. PET-MAD's energies favour large dipoles more than r²SCAN's do, so it probably exaggerates differences between layers. The slab's free faces can set its gap. The melt's height is fixed by an assumed volume for each oxide, which the added thickness mostly repeats.", "note": "This is one small glass. Its step scatters from glass to glass by 0.6 to 1.2 V, depending on the layer, so only the mean of many is a prediction. A state's shares are as the DFT code divides it among the atoms, and another division would give other shares.", "zero_of_the_shifts": "The blank only adds HfO₂ to HfO₂, which should shift nothing, yet its vacuum step lies 0.21 ± 0.05 V from that of the stack with no layer, for an unknown cause. So the zero of these shifts is unsure by about that much, and those from the blank were mostly more negative than the measured ones.", "threshold_shift_of_all_cells_V": {"mean": -0.455, "standard_error": 0.08, "cells": 128, "mean_from_the_stack_with_no_layer": -0.241}, "r2SCAN": {"vacuum_step_hafnia_less_silica_eV": 0.214, "slab_gap_eV": 3.913, "highest_filled_state_shares": {"O": 0.95, "Si": 0.0, "Hf": 0.04, "Ca": 0.0}, "lowest_empty_state_shares": {"O": 0.7, "Si": 0.23, "Hf": 0.02, "Ca": 0.05}, "threshold_shift_V": -2.096, "largest_force_left_eV_per_angstrom": 0.117, "dopants": {"Ca": {"effective_coordination_number": 5.3, "oxygen_bond_angstrom": 2.355, "share_of_its_oxygens_on_Si": 0.47, "share_of_its_oxygens_on_Hf": 0.58}}, "Si_O_Si_bridges": 45, "oxygens_on_one_Si": 6, "O_O_bonds": 0}, "structure_from_the_learned_potentials": {"cell_angstrom": [10.5, 10.5, 28.0], "elements": "O O Si O O O O Si O O O Si O O O Si O Si Si O O O O O O O Si O Si Si O O O Si O O Si O Si O Si O O O O Si O O Si O Si O O O O Si O O Si O O Si Si O O Si Si O Si Si O O O Hf O Hf O Hf Hf Hf Hf Hf O O O O O Hf O O O O O O O Hf O Hf O Hf O Hf O O Hf O Hf O Hf O O O Hf O O O O Hf O O O O O Hf O Hf Hf O O O Hf O Hf O O O O Hf O Hf O O O O Ca O Ca Ca O O Ca O", "tags": "01110110011110011111010011011001010100000110011000001100011110110000110111122212122222121112121122212221112212111122212212121121121111112222212111111111", "positions_angstrom": [[8.967, 6.445, 8.439], [0.093, 9.952, 13.325], [1.024, 3.322, 13.451], [5.015, 6.777, 10.001], [9.405, 0.626, 8.325], [8.398, 5.675, 12.77], [9.136, 4.9, 10.484], [9.169, 3.607, 6.57], [5.308, 5.463, 5.611], [3.927, 2.436, 11.338], [8.168, 8.21, 13.291], [7.694, 7.136, 12.249], [0.415, 3.689, 14.841], [7.286, 8.563, 8.202], [1.901, 3.538, 7.852], [0.859, 0.351, 12.256], [8.461, 0.503, 10.994], [2.062, 4.248, 9.25], [9.563, 0.005, 9.848], [2.902, 9.463, 9.981], [4.008, 9.13, 7.691], [3.658, 4.68, 9.324], [6.119, 5.39, 8.044], [0.86, 5.498, 9.112], [2.324, 10.0, 12.458], [6.917, 1.269, 13.292], [3.455, 10.267, 8.687], [7.315, 3.217, 14.999], [3.501, 9.426, 11.476], [6.698, 5.622, 6.492], [3.082, 10.198, 5.53], [0.446, 0.309, 10.681], [2.336, 0.606, 7.863], [7.572, 1.621, 11.808], [7.866, 4.524, 6.145], [4.77, 10.412, 11.599], [9.377, 0.523, 6.698], [7.292, 7.122, 6.136], [1.704, 3.716, 6.249], [3.676, 7.601, 5.396], [1.979, 0.696, 6.268], [3.709, 7.875, 11.941], [6.1, 6.811, 12.437], [3.804, 6.419, 7.576], [4.608, 0.813, 9.21], [3.955, 3.664, 12.414], [6.383, 1.92, 10.764], [8.884, 2.026, 6.246], [8.414, 7.812, 9.113], [9.402, 3.874, 8.155], [4.685, 5.792, 8.767], [0.396, 0.261, 6.12], [1.714, 3.667, 10.645], [2.602, 3.74, 13.3], [2.661, 4.949, 5.686], [9.754, 5.168, 9.06], [0.123, 4.007, 5.888], [8.424, 2.966, 12.074], [6.104, 2.464, 14.297], [4.002, 5.258, 11.907], [7.868, 7.395, 10.629], [7.172, 8.71, 6.568], [9.076, 4.416, 11.99], [0.92, 1.836, 12.828], [8.358, 9.813, 6.2], [4.127, 9.036, 6.075], [3.829, 6.07, 5.993], [2.122, 2.226, 5.692], [4.78, 6.659, 11.598], [4.908, 1.31, 10.723], [5.762, 9.239, 5.903], [9.55, 8.91, 9.514], [9.076, 4.579, 16.806], [7.59, 3.231, 17.003], [5.681, 9.636, 16.913], [3.853, 9.362, 21.069], [0.351, 5.481, 22.549], [2.1, 1.526, 22.173], [3.977, 8.39, 16.996], [7.348, 4.118, 21.079], [5.565, 5.62, 18.408], [2.101, 6.778, 22.177], [9.091, 5.528, 20.598], [7.353, 7.926, 22.604], [9.089, 0.278, 20.586], [0.351, 7.924, 22.6], [3.894, 9.585, 18.875], [0.35, 4.115, 21.075], [7.338, 9.621, 18.985], [0.128, 8.207, 15.296], [7.136, 1.664, 18.355], [5.604, 8.248, 20.789], [5.0, 2.01, 15.396], [2.1, 5.527, 20.594], [0.58, 6.762, 18.181], [0.129, 8.458, 17.288], [7.348, 2.673, 22.602], [7.35, 9.364, 21.07], [9.097, 3.002, 20.786], [9.12, 5.695, 18.468], [9.1, 8.248, 20.785], [0.349, 9.363, 21.071], [7.345, 0.231, 22.544], [0.325, 4.398, 18.959], [5.608, 0.38, 18.531], [7.303, 6.85, 18.878], [9.096, 1.527, 22.172], [5.599, 3.001, 20.788], [2.127, 0.49, 18.352], [5.602, 5.53, 20.596], [5.621, 4.134, 17.036], [3.622, 6.811, 18.21], [9.079, 0.617, 18.397], [9.032, 1.827, 16.778], [3.852, 0.228, 22.542], [2.102, 2.998, 20.783], [0.351, 2.671, 22.595], [7.284, 8.243, 17.473], [5.598, 0.278, 20.584], [3.851, 7.923, 22.6], [3.261, 8.171, 15.143], [2.101, 8.248, 20.785], [7.444, 4.368, 18.866], [5.602, 6.777, 22.182], [8.914, 7.141, 16.935], [1.623, 8.489, 14.093], [5.598, 1.524, 22.172], [3.894, 4.342, 18.978], [2.411, 4.367, 16.839], [0.342, 0.23, 22.542], [3.853, 2.95, 16.913], [8.896, 9.661, 16.904], [2.138, 5.436, 18.486], [5.702, 7.091, 16.898], [5.318, 3.442, 13.233], [4.053, 1.65, 18.45], [7.347, 5.481, 22.56], [9.099, 6.778, 22.182], [3.847, 2.67, 22.602], [3.851, 4.115, 21.076], [2.098, 0.276, 20.59], [0.399, 1.486, 18.614], [3.85, 5.48, 22.551], [2.0, 9.345, 17.114], [8.769, 9.866, 14.554], [2.296, 1.642, 16.703], [0.446, 3.019, 16.933], [1.658, 5.751, 11.57], [1.142, 6.852, 13.292], [0.096, 4.356, 12.521], [9.877, 5.907, 14.853], [0.147, 9.562, 18.958]]}, "structure_after_r2SCAN": {"cell_angstrom": [10.5, 10.5, 28.0], "elements": "O O Si O O O O Si O O O Si O O O Si O Si Si O O O O O O O Si O Si Si O O O Si O O Si O Si O Si O O O O Si O O Si O Si O O O O Si O O Si O O Si Si O O Si Si O Si Si O O O Hf O Hf O Hf Hf Hf Hf Hf O O O O O Hf O O O O O O O Hf O Hf O Hf O Hf O O Hf O Hf O Hf O O O Hf O O O O Hf O O O O O Hf O Hf Hf O O O Hf O Hf O O O O Hf O Hf O O O O Ca O Ca Ca O O Ca O", "tags": "01110110011110011111010011011001010100000110011000001100011110110000110111122212122222121112121122212221112212111122212212121121121111112222212111111111", "positions_angstrom": [[8.967, 6.445, 8.439], [0.088, 9.907, 13.402], [1.022, 3.237, 13.448], [5.036, 6.758, 10.0], [9.405, 0.626, 8.325], [8.382, 5.627, 12.751], [9.153, 4.86, 10.483], [9.169, 3.607, 6.57], [5.308, 5.463, 5.611], [3.923, 2.444, 11.335], [8.172, 8.195, 13.283], [7.711, 7.113, 12.254], [0.412, 3.508, 14.86], [7.286, 8.563, 8.202], [1.901, 3.538, 7.852], [0.85, 0.263, 12.298], [8.426, 0.474, 10.941], [2.05, 4.249, 9.25], [9.562, -0.016, 9.843], [2.896, 9.463, 9.975], [4.008, 9.13, 7.691], [3.644, 4.691, 9.324], [6.119, 5.39, 8.044], [0.86, 5.498, 9.112], [2.3, 9.902, 12.471], [6.827, 1.175, 13.194], [3.455, 10.267, 8.687], [7.266, 2.927, 15.033], [3.489, 9.4, 11.476], [6.698, 5.622, 6.492], [3.082, 10.198, 5.53], [0.422, 0.241, 10.721], [2.336, 0.606, 7.863], [7.54, 1.581, 11.769], [7.866, 4.524, 6.145], [4.738, 10.414, 11.599], [9.377, 0.523, 6.698], [7.292, 7.122, 6.136], [1.704, 3.716, 6.249], [3.676, 7.601, 5.396], [1.979, 0.696, 6.268], [3.731, 7.853, 11.917], [6.115, 6.792, 12.433], [3.804, 6.419, 7.576], [4.608, 0.813, 9.21], [3.96, 3.644, 12.441], [6.369, 1.931, 10.717], [8.884, 2.026, 6.246], [8.414, 7.812, 9.113], [9.402, 3.874, 8.155], [4.685, 5.792, 8.767], [0.396, 0.261, 6.12], [1.681, 3.625, 10.617], [2.57, 3.752, 13.27], [2.661, 4.949, 5.686], [9.754, 5.168, 9.06], [0.123, 4.007, 5.888], [8.4, 2.917, 12.069], [6.032, 2.28, 14.272], [4.037, 5.226, 11.913], [7.888, 7.382, 10.628], [7.172, 8.71, 6.568], [9.065, 4.365, 11.985], [0.984, 1.768, 12.8], [8.358, 9.813, 6.2], [4.127, 9.036, 6.075], [3.829, 6.07, 5.993], [2.122, 2.226, 5.692], [4.794, 6.636, 11.599], [4.896, 1.309, 10.725], [5.762, 9.239, 5.903], [9.564, 8.896, 9.48], [9.035, 4.136, 16.834], [7.546, 2.799, 17.029], [5.632, 9.206, 16.929], [3.8, 8.898, 21.094], [0.298, 5.017, 22.574], [2.047, 1.062, 22.197], [3.938, 7.968, 17.024], [7.295, 3.654, 21.104], [5.508, 5.18, 18.431], [2.048, 6.314, 22.202], [9.038, 5.064, 20.622], [7.3, 7.462, 22.629], [9.036, -0.186, 20.611], [0.298, 7.46, 22.625], [3.857, 9.134, 18.891], [0.297, 3.651, 21.099], [7.273, 9.158, 19.009], [0.068, 8.023, 15.315], [7.093, 1.209, 18.359], [5.55, 7.784, 20.813], [4.9, 1.729, 15.289], [2.047, 5.063, 20.619], [0.553, 6.294, 18.102], [0.085, 8.044, 17.323], [7.295, 2.209, 22.626], [7.297, 8.9, 21.094], [9.044, 2.538, 20.81], [9.086, 5.241, 18.49], [9.047, 7.784, 20.81], [0.296, 8.899, 21.096], [7.292, -0.233, 22.568], [0.273, 3.95, 18.974], [5.567, -0.073, 18.572], [7.266, 6.392, 18.872], [9.043, 1.064, 22.196], [5.546, 2.538, 20.813], [2.103, 0.071, 18.374], [5.549, 5.066, 20.62], [5.58, 3.695, 17.071], [3.563, 6.365, 18.214], [9.018, 0.171, 18.43], [8.963, 1.353, 16.721], [3.799, -0.236, 22.567], [2.049, 2.535, 20.807], [0.298, 2.207, 22.62], [7.233, 7.794, 17.482], [5.545, -0.185, 20.609], [3.798, 7.459, 22.624], [3.22, 7.905, 15.153], [2.048, 7.784, 20.81], [7.411, 3.906, 18.884], [5.549, 6.313, 22.207], [8.882, 6.709, 16.924], [1.584, 8.373, 14.155], [5.545, 1.06, 22.197], [3.842, 3.885, 18.99], [2.37, 3.935, 16.854], [0.289, -0.233, 22.567], [3.801, 2.538, 16.928], [8.828, 9.227, 16.966], [2.09, 4.986, 18.516], [5.643, 6.65, 16.921], [5.29, 3.386, 13.296], [4.02, 1.202, 18.441], [7.294, 5.017, 22.584], [9.046, 6.315, 22.206], [3.794, 2.207, 22.626], [3.798, 3.651, 21.101], [2.045, -0.188, 20.614], [0.342, 1.028, 18.586], [3.797, 5.017, 22.576], [1.953, 8.924, 17.174], [8.804, 9.741, 14.712], [2.255, 1.214, 16.706], [0.391, 2.589, 16.902], [1.666, 5.678, 11.611], [1.104, 6.798, 13.27], [0.069, 4.282, 12.558], [9.817, 5.63, 14.958], [0.059, 9.098, 18.994]]}, "run_times": ["melt and quench of 2 cells with the learned potential PET-MAD, 64 runs (152 atoms): 1,801 to 5,402 s each on 4 vCPUs (AMD EPYC, Intel Xeon).", "r²SCAN relaxation, 128 runs (152 atoms): 85 to 883 s each on 16 vCPUs (AMD EPYC, Intel Xeon).", "HSE06 single point, 4 runs (152 atoms): 352 to 643 s each on 16 vCPUs (AMD EPYC, Intel Xeon)."]}